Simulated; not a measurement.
{"formula": "SrCaTiO4", "space_group": "I4mm", "property": "Pockels effect", "method": {"name": "r²SCAN perturbation theory for χ⁽²⁾, the Raman tensors, the Born charges and the vibrations at Γ, in a clamped cell at 0 K and at low optical frequency", "program": "The DFT code, with our own scripts for combining those by Veithen, Gonze and Ghosez's formula", "known_error": "The error of these figures isn't known, since our tests against measurement counted no such run."}, "notes": ["The remaining notes are on the crystal's structure and ground state.", "The gap in r²SCAN is typically 20 to 30% too narrow, by our tests."], "structure": {"cell": {"a": 3.854, "c": 12.252}, "sites": [["Sr", "2a", 0, 0, 0], ["Ca", "2a", 0, 0, 0.2915], ["Ti", "2a", 0, 0, 0.649], ["O", "2a", 0, 0, 0.4819], ["O", "2a", 0, 0, 0.806], ["O", "4b", 0, 0.5, 0.1496]], "relaxed_in": "r²SCAN", "starting_structure": "a calculated one from the Alexandria database"}, "values": {"largest_r_pm_per_V": null, "largest_n3r_pm_per_V": null, "largest_n3r_over_the_permittivity_along_the_field_pm_per_V": null}, "ground_state": {"method": "r²SCAN", "program": "dft", "energy_above_hull_meV_per_atom": 53, "magnetic_order": "none"}, "notes_on_the_results": {"notes": ["This run failed a check, so its figures are only in these notes, as calculated, and aren't given as values. The clamped permittivity, which follows the same vibrations, rests on a polar vibration so soft, at 41 cm⁻¹, that a small error in the forces would change it by more than a fifth. That vibration's kinetic energy is 50% O and 49% Ca. The polar vibrations' springs are so weak, above all that of the one at 41 cm⁻¹, that an error of 0.06 eV/Å² in the force constants could change the result by more than a quarter.", "The electrons' response keeps r²SCAN's own gap, which is about 2.4 eV on its k-mesh, though a mesh can miss the band edges. The cell is clamped, as above its acoustic resonances, so the part that a piezoelectric strain adds is left out.", "r in pm/V, with its electrons' and its ions' parts in brackets, and x, y and z along a, b and c: r₅₁ = +43.9 (+0.22, +43.7), r₃₃ = +0.63 (+0.10, +0.52), r₁₃ = +0.34 (+0.22, +0.13), and symmetry gives the rest.", "The largest coefficient for any polarisation of the light and direction of the field is 43.9 pm/V, for light polarised at θ = 45° from z, at any φ, and a field at θ = 89° and at the light's φ. The clamped permittivity along that field is 405.", "Of that coefficient, taken as positive, the electrons give +0.23 pm/V and the ions +43.7. The ions' largest part comes from the vibration at 41 cm⁻¹ (+43.2 pm/V, with its kinetic energy 50% on O and 49% on Ca). An assumed error of 0.06 eV/Å² in the force constants could change the largest r by about 18.1 pm/V.", "The electrons' refractive index n at low frequency is 2.155 for light polarised across c and 2.120 along it. A field E changes the refractive index n by −n³rE/2.", "The product n³r reaches 429 pm/V, for about the same light and field as r.", "The ratio of n³r to the clamped permittivity along the field reaches 2.46 pm/V, for light polarised at θ = 45° from z, at any φ, and a field at θ = 13° and at the light's φ. There n is 2.138, the clamped permittivity is 41.3, and r is 10.4 pm/V, of which the electrons give +0.21 pm/V and the ions +10.2. The ions' largest part comes from the vibration at 41 cm⁻¹ (+9.80 pm/V, with its kinetic energy 50% on O and 49% on Ca). An assumed error of 0.06 eV/Å² in the force constants could change the r in the largest n³r over the permittivity by about 4.11 pm/V."]}, "run_times": {"this_property": ["r²SCAN DFPT Raman tensors and χ⁽²⁾ with their ground state (7 atoms, 6×6×6 k-mesh, further k-points of its own for the field's response): 58 s on 16 vCPUs (Intel Xeon).", "r²SCAN DFPT Γ-point phonons, permittivity and Born charges with their ground state (7 atoms, 147 k-points, further k-points of its own for the field's response): 69 s on 4 vCPUs (Intel Xeon).", "Together these used 20 vCPU-minutes."]}}